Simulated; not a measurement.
{"formula": "C4H7InO5", "space_group": "Cmcm", "property": "surface energy and band edges", "of": {"face": "(1 1 0)", "termination": "H, with 2 H at 0.57 Å, C at 0.72 Å, CH at 2.13 Å, HO2 at 2.63 Å and C at 3.25 Å beneath it as cut"}, "method": {"name": "r²SCAN+rVV10 on a slab, with HSE06 for the band edges that are marked so", "program": "dft", "known_error": "In our tests on ten faces, ionisation energies were on average 0.4 eV off in HSE06 and 0.8 in r²SCAN, and up to 1.1 and 1.7 too low (MgO), and seven faces' affinities 0.3 and 0.4 eV off on average, and up to 0.9 and 1.2; the surface energy is untested."}, "notes": ["Layers, chains or molecules can stay where the learned potential left them, with forces under the limit, so the outer atoms' moves are unsure.", "The cut isn't flat, but goes round some atoms.", "The cut breaks no bond between nearest neighbours.", "The slab is bare and stoichiometric. A learned potential (PET-OMat) chose its cut and starting positions, from which r²SCAN+rVV10 relaxed it, with its middle held. A reconstruction may have been missed.", "The remaining notes are on the crystal's structure and ground state.", "The gap in r²SCAN+rVV10 is typically 20 to 30% too narrow, by our tests."], "caution": "Some of these results are doubtful; see the notes after them.", "structure": {"cell": {"a": 14.525, "b": 6.527, "c": 7.29}, "sites": [["In", "4a", 0, 0, 0], ["H", "4c", 0, 0.3067, 0.25], ["H", "8g", 0.1811, 0.4272, 0.25], ["H", "16h", 0.2542, 0.4045, 0.6272], ["C", "8g", 0.1355, 0.7337, 0.25], ["C", "8g", 0.2122, 0.5799, 0.25], ["O", "4c", 0, 0.1596, 0.25], ["O", "16h", 0.1056, 0.2088, 0.5955]], "relaxed_in": "r²SCAN+rVV10", "starting_structure": "a measured one from the Crystallography Open Database", "slab": {"atoms": 102, "thickness_A": 17.9, "surface_cell": {"a": 7.29, "b": 7.96, "gamma": 90.0}}}, "values": {"surface_energy_J_per_m2": 0.13, "ionisation_energy_eV": 6.39, "electron_affinity_eV": 1.32, "ionisation_energy_hse06_eV": 7.17, "electron_affinity_hse06_eV": 0.9, "gap_at_face_eV": 5.07, "tensile_surface_stress_averaged_over_directions_N_per_m": 0.1, "outer_atoms_move_out_from_slab_middle_A": {"H": -0.01}}, "ground_state": {"method": "r²SCAN+rVV10", "program": "dft", "energy_above_hull_meV_per_atom": 113, "magnetic_order": "none"}, "notes_on_the_results": {"notes": ["Hydrogen atoms well under the face turn as it relaxes, so a thicker slab may have a lower surface energy, and a thinner slab gives 0.13 J/m²."]}, "run_times": {"this_property": ["The learned potential PET-OMat, first guess at the structure, which DFT may not use (34 atoms): 10 s on 4 vCPUs (Intel Xeon).", "The learned potential PET-OMat, screening and relaxations of candidate slabs, 4 runs: from 13 s (at most 128 atoms) to 12 min (at most 128 atoms, 6 faces) on 16 vCPUs (AMD EPYC), summing to 32 min.", "r²SCAN+rVV10 relaxation in a fixed cell, 4 runs (cell with vacuum): from 41 s (102 atoms, 9 k-points, 9 steps) to 1.8 min (204 atoms, 6 k-points, 9 steps) on 16 vCPUs (AMD EPYC), summing to 4.2 min.", "r²SCAN+rVV10 single point, 6 runs (cell with vacuum): from 14 s (68 atoms, 4 k-points) to 48 s (204 atoms, 6 k-points) on 16 vCPUs (AMD EPYC), summing to 2.7 min.", "r²SCAN+rVV10 single point, 2 runs (34 atoms): 15 s (45 k-points) and 15 s (48 k-points) on 4 vCPUs.", "r²SCAN+rVV10 single point with band energies, 2 runs (cell with vacuum): 36 s (102 atoms, 9 k-points, bands at 16 k-points) and 2.1 min (204 atoms, 6 k-points, bands at 14 k-points) on 16 vCPUs (AMD EPYC).", "r²SCAN+rVV10 single point with band energies, 2 runs (34 atoms, bands at 1 k-point): 11 s (3×3×3 k-mesh) and 13 s (36 k-points) on 4 vCPUs (AMD EPYC).", "HSE06 single point with band energies (34 atoms, 3×3×3 k-mesh, bands at 1 k-point): 12 s on 16 vCPUs (AMD EPYC).", "HSE06 single point, 2 runs (cell with vacuum): 52 s (68 atoms, 4 k-points) and 93 s (136 atoms, 2 k-points) on 16 vCPUs (AMD EPYC).", "Together these used 12 vCPU-hours.", "These runs were for 2 cuts of its faces together."]}}